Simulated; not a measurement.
{"material": "amorphous SiO₂/largely crystalline HfO₂ with an oxide layer of 50% B and 50% V", "family": "dipole layers between amorphous silica and largely crystalline hafnia", "design": {"dopant": "B", "codopant": "V", "share": 50}, "added_cations_1e14_per_cm2": {"B": 3.63, "V": 3.63}, "method": "Learned potentials made this structure. NEP89 quenched the two films, and PET-MAD relaxed them, and then, with every mass set to 25 u, melted the middle of the stack at 5000 K, held it at 3200 K for 4.5 ps, cooled it to 1400 K in 9 ps and then to 100 K, and relaxed it. r²SCAN at 500 eV (PAW, Γ point, dipole correction) then relaxed it for up to 12 steps, towards 0.12 eV/Å. Atoms tagged 0 stayed where the potentials put them, and those tagged 2 moved as one body. The undoped stacks' and crystalline oxides' values were calculated beforehand in the DFT code, with the same PAW files. A threshold shift is the vacuum step of a blank, which is the same stack with a layer of HfO₂, less this stack's.", "check_against_measurements": "This method missed its check: for six elements, differences between mean shifts were 0.32 V off, where 0.25 was allowed and predicting no change gives 0.44. That supports a large change's direction, and not its size. The other quantities are unchecked. No measured shift was compared for B. No measured shift was compared for V.", "limits": "There is no silicon channel, gate metal or fixed charge, and the layer was put at the interface by hand. The potentials have no explicit long-range electrostatics. PET-MAD's energies favour large dipoles more than r²SCAN's do, so it probably exaggerates differences between layers. The slab's free faces can set its gap. The melt's height is fixed by an assumed volume for each oxide, which the added thickness mostly repeats.", "note": "This is one small glass. Its step scatters from glass to glass by 0.6 to 1.2 V, depending on the layer, so only the mean of many is a prediction. A state's shares are as the DFT code divides it among the atoms, and another division would give other shares.", "zero_of_the_shifts": "The blank only adds HfO₂ to HfO₂, which should shift nothing, yet its vacuum step lies 0.26 ± 0.05 V from that of the stack with no layer, for an unknown cause. So the zero of these shifts is unsure by about that much, and those from the blank were mostly more negative than the measured ones. This layer's mean shift is negative from the blank and positive from the stack with no layer, so the calculation doesn't show which way it moves a threshold.", "threshold_shift_of_all_cells_V": {"mean": -0.164, "standard_error": 0.074, "cells": 119, "mean_from_the_stack_with_no_layer": 0.111}, "r2SCAN": {"vacuum_step_hafnia_less_silica_eV": -1.706, "slab_gap_eV": 2.254, "highest_filled_state_shares": {"O": 0.94, "Si": 0.0, "Hf": 0.05, "B": 0.0, "V": 0.0}, "lowest_empty_state_shares": {"O": 0.22, "Si": 0.0, "Hf": 0.03, "B": 0.0, "V": 0.75}, "threshold_shift_V": 0.004, "largest_force_left_eV_per_angstrom": 0.068, "dopants": {"B": {"effective_coordination_number": 2.99, "oxygen_bond_angstrom": 1.372, "share_of_its_oxygens_on_Si": 0.64, "share_of_its_oxygens_on_Hf": 0.18}, "V": {"effective_coordination_number": 4.22, "oxygen_bond_angstrom": 1.76, "share_of_its_oxygens_on_Si": 0.18, "share_of_its_oxygens_on_Hf": 0.65}}, "Si_O_Si_bridges": 42, "oxygens_on_one_Si": 12, "O_O_bonds": 0}, "structure_from_the_learned_potentials": {"cell_angstrom": [10.5, 10.5, 29.0], "elements": "O O O O O Si Si Si Si O Si Si O O O O O O O O Si Si O O Si Si O O O O Si O O Si Si O O Si O O Si Si Si Si O Si O O O O O O Si Si O O O Si O O O O O Si O O O O O Si O O Hf O Hf Hf Hf Hf O O O O O O O O O O O Hf O O O O O O O O O O O O O O Hf Hf Hf O O O O O Hf Hf Hf O O O O O Hf Hf Hf Hf Hf Hf O Hf O Hf Hf O O O O O Hf Hf O O Hf O O O O O B O B O V V O O B O V B O O O O V O O O O O", "tags": "011010011110010011100101011000111100001111111011100001110000000000111001221111211121211221222121121212211212212121211212122122221122111121222112111111111111111111111111", "positions_angstrom": [[1.5, 6.109, 8.505], [9.796, 1.473, 14.519], [9.809, 9.685, 11.726], [9.453, 1.032, 5.178], [8.73, 7.412, 12.022], [4.208, 8.184, 6.183], [9.647, 2.476, 5.973], [7.587, 6.251, 11.906], [10.12, 8.11, 11.545], [3.284, 9.297, 10.16], [8.032, 4.742, 9.409], [3.072, 6.487, 8.372], [7.533, 4.379, 7.874], [10.177, 3.877, 13.451], [8.498, 3.562, 5.56], [2.8, 2.696, 7.497], [2.786, 1.819, 9.919], [1.752, 2.422, 13.883], [5.334, 8.371, 11.343], [9.347, 2.106, 7.536], [7.524, 4.675, 6.288], [0.175, 2.353, 13.465], [7.769, 8.031, 7.617], [2.702, 4.953, 14.658], [6.704, 9.218, 7.647], [10.486, 6.589, 8.811], [6.212, 6.55, 12.781], [3.265, 4.152, 5.413], [8.193, 6.123, 5.903], [9.105, 8.671, 5.377], [2.698, 3.316, 14.86], [6.341, 3.08, 12.778], [9.352, 0.643, 9.658], [6.961, 2.522, 11.366], [9.963, 10.041, 5.689], [0.976, 9.902, 5.17], [5.645, 8.907, 6.462], [2.952, 1.328, 8.362], [5.633, 2.272, 10.456], [4.243, 2.805, 14.617], [5.007, 7.662, 12.747], [4.601, 8.334, 9.903], [9.368, 0.681, 11.281], [5.856, 2.688, 14.303], [9.56, 5.306, 9.195], [2.338, 2.895, 5.94], [7.862, 1.194, 11.693], [3.924, 6.853, 9.717], [7.27, 5.9, 10.322], [3.351, 7.867, 7.536], [0.69, 3.065, 5.808], [9.98, 10.101, 7.312], [4.397, 5.188, 6.051], [4.37, 1.338, 10.208], [5.779, 8.906, 8.965], [6.686, 3.533, 15.407], [5.934, 4.643, 5.848], [2.359, 10.478, 5.785], [3.961, 5.355, 7.619], [3.424, 9.337, 5.363], [2.252, 0.192, 7.417], [2.692, 1.472, 5.19], [4.458, 0.77, 8.625], [8.807, 7.499, 6.51], [10.143, 7.243, 7.373], [4.354, 6.725, 5.436], [10.406, 7.693, 9.994], [10.445, 1.665, 12.003], [7.885, 3.411, 10.34], [9.003, 0.622, 8.093], [7.481, 0.161, 7.663], [0.996, 7.644, 12.356], [3.917, 4.939, 23.401], [5.067, 3.188, 23.826], [8.092, 8.3, 19.748], [5.382, 3.076, 18.674], [0.246, 6.885, 18.334], [5.248, 6.451, 18.02], [10.317, 3.198, 23.83], [9.987, 8.664, 19.181], [4.01, 6.559, 19.817], [0.999, 6.5, 16.246], [2.625, 3.196, 23.777], [8.907, 5.399, 14.739], [5.387, 4.939, 22.012], [9.316, 3.175, 19.495], [9.353, 5.068, 17.752], [5.386, 8.441, 22.01], [10.313, 10.197, 23.825], [5.499, 10.302, 18.467], [7.871, 10.195, 23.775], [7.913, 8.445, 21.818], [5.388, 1.442, 22.007], [9.674, 2.526, 16.667], [2.622, 10.192, 23.772], [9.614, 0.466, 19.243], [2.568, 9.431, 12.43], [2.666, 1.448, 21.818], [5.394, 10.053, 16.335], [2.664, 8.446, 21.813], [6.898, 10.142, 20.16], [5.064, 10.191, 23.822], [5.062, 6.689, 23.825], [4.752, 8.414, 18.358], [7.774, 5.037, 16.293], [1.252, 10.197, 22.3], [2.808, 1.406, 19.702], [7.915, 4.943, 21.82], [10.313, 6.694, 23.826], [4.184, 0.459, 11.568], [7.87, 6.698, 23.776], [9.292, 7.745, 16.876], [6.506, 3.192, 22.3], [8.087, 1.539, 19.745], [1.255, 3.198, 22.302], [4.071, 10.221, 19.947], [1.499, 6.706, 20.131], [7.917, 1.447, 21.819], [6.753, 1.516, 18.282], [7.874, 3.195, 23.777], [2.864, 4.896, 19.736], [3.915, 8.44, 23.398], [9.165, 8.444, 23.403], [8.168, 4.892, 19.596], [6.501, 6.691, 22.301], [9.168, 4.944, 23.404], [2.621, 6.696, 23.768], [3.92, 1.441, 23.401], [1.694, 8.553, 18.214], [0.395, 3.24, 18.067], [6.503, 10.193, 22.3], [0.136, 8.446, 22.013], [4.025, 3.124, 20.142], [6.766, 6.729, 19.869], [6.569, 6.547, 16.516], [1.498, 5.063, 18.167], [9.169, 1.446, 23.404], [3.047, 8.391, 19.706], [0.138, 1.45, 22.014], [2.666, 4.941, 21.816], [1.25, 6.695, 22.297], [2.047, 3.436, 16.39], [6.201, 1.049, 14.306], [0.136, 4.945, 22.011], [7.617, 8.968, 15.093], [6.786, 3.218, 20.237], [2.298, 8.065, 12.524], [7.441, 9.17, 17.931], [9.322, 1.526, 15.81], [4.225, 1.456, 18.154], [8.571, 9.24, 16.58], [2.31, 5.51, 16.325], [3.402, 7.246, 12.769], [1.574, 10.191, 20.187], [9.144, 4.757, 13.583], [5.219, 8.799, 13.907], [6.134, 9.91, 14.889], [3.321, 9.909, 11.412], [3.573, 6.563, 16.727], [1.333, 1.312, 18.219], [8.431, 0.559, 16.212], [6.752, 4.615, 18.155], [0.481, 10.129, 18.491], [8.337, 4.951, 12.495], [10.397, 9.921, 16.922], [1.484, 3.193, 20.02], [9.278, 6.538, 19.817], [4.204, 4.624, 18.116]]}, "structure_after_r2SCAN": {"cell_angstrom": [10.5, 10.5, 29.0], "elements": "O O O O O Si Si Si Si O Si Si O O O O O O O O Si Si O O Si Si O O O O Si O O Si Si O O Si O O Si Si Si Si O Si O O O O O O Si Si O O O Si O O O O O Si O O O O O Si O O Hf O Hf Hf Hf Hf O O O O O O O O O O O Hf O O O O O O O O O O O O O O Hf Hf Hf O O O O O Hf Hf Hf O O O O O Hf Hf Hf Hf Hf Hf O Hf O Hf Hf O O O O O Hf Hf O O Hf O O O O O B O B O V V O O B O V B O O O O V O O O O O", "tags": "011010011110010011100101011000111100001111111011100001110000000000111001221111211121211221222121121212211212212121211212122122221122111121222112111111111111111111111111", "positions_angstrom": [[1.5, 6.109, 8.505], [10.076, 1.202, 14.342], [9.83, 9.559, 11.73], [9.453, 1.032, 5.178], [8.756, 7.292, 12.065], [4.208, 8.184, 6.183], [9.647, 2.476, 5.973], [7.667, 6.093, 11.892], [10.139, 7.986, 11.556], [3.324, 9.225, 10.167], [8.088, 4.653, 9.386], [3.072, 6.487, 8.372], [7.533, 4.379, 7.874], [10.352, 3.654, 13.299], [8.498, 3.562, 5.56], [2.8, 2.696, 7.497], [2.793, 1.791, 9.931], [1.98, 2.199, 13.662], [5.387, 8.238, 11.333], [9.347, 2.106, 7.536], [7.524, 4.675, 6.288], [0.393, 2.147, 13.298], [7.769, 8.031, 7.617], [3.033, 4.603, 14.54], [6.704, 9.218, 7.647], [10.479, 6.544, 8.792], [6.246, 6.316, 12.71], [3.265, 4.152, 5.413], [8.193, 6.123, 5.903], [9.105, 8.671, 5.377], [2.959, 2.967, 14.702], [6.509, 2.908, 12.759], [9.408, 0.542, 9.625], [7.05, 2.384, 11.308], [9.963, 10.041, 5.689], [0.976, 9.902, 5.17], [5.645, 8.907, 6.462], [2.952, 1.328, 8.362], [5.674, 2.154, 10.474], [4.48, 2.399, 14.541], [5.046, 7.434, 12.681], [4.641, 8.278, 9.9], [9.453, 0.547, 11.233], [6.089, 2.346, 14.236], [9.605, 5.22, 9.148], [2.338, 2.895, 5.94], [7.962, 1.074, 11.646], [3.958, 6.805, 9.701], [7.333, 5.791, 10.309], [3.351, 7.867, 7.536], [0.69, 3.065, 5.808], [9.98, 10.101, 7.312], [4.397, 5.188, 6.051], [4.365, 1.281, 10.221], [5.797, 8.903, 8.974], [6.926, 3.136, 15.368], [5.934, 4.643, 5.848], [2.359, 10.478, 5.785], [3.961, 5.355, 7.619], [3.424, 9.337, 5.363], [2.252, 0.192, 7.417], [2.692, 1.472, 5.19], [4.458, 0.77, 8.625], [8.807, 7.499, 6.51], [10.143, 7.243, 7.373], [4.354, 6.725, 5.436], [10.368, 7.611, 9.996], [10.608, 1.508, 11.834], [7.934, 3.286, 10.264], [9.003, 0.622, 8.093], [7.481, 0.161, 7.663], [1.026, 7.513, 12.334], [4.209, 4.482, 23.249], [5.359, 2.732, 23.674], [8.37, 7.866, 19.598], [5.676, 2.641, 18.53], [0.522, 6.452, 18.199], [5.537, 6.015, 17.91], [10.609, 2.741, 23.678], [10.265, 8.227, 19.015], [4.306, 6.112, 19.703], [1.257, 6.064, 16.119], [2.917, 2.739, 23.625], [9.107, 5.132, 14.638], [5.68, 4.483, 21.86], [9.604, 2.74, 19.321], [9.629, 4.709, 17.634], [5.678, 7.984, 21.858], [10.606, 9.74, 23.673], [5.782, 9.873, 18.347], [8.164, 9.739, 23.623], [8.206, 7.988, 21.666], [5.68, 0.986, 21.855], [9.945, 2.196, 16.501], [2.914, 9.736, 23.62], [9.892, 0.032, 19.062], [2.625, 9.274, 12.438], [2.958, 0.991, 21.666], [5.623, 9.733, 16.239], [2.956, 7.99, 21.661], [7.192, 9.694, 20.018], [5.356, 9.735, 23.67], [5.354, 6.233, 23.673], [5.054, 7.98, 18.247], [8.05, 4.644, 16.195], [1.544, 9.741, 22.148], [3.094, 0.966, 19.55], [8.207, 4.487, 21.668], [10.605, 6.237, 23.674], [4.172, 0.389, 11.576], [8.162, 6.241, 23.624], [9.569, 7.369, 16.677], [6.798, 2.735, 22.148], [8.386, 1.095, 19.594], [1.548, 2.741, 22.15], [4.357, 9.786, 19.823], [1.789, 6.264, 19.972], [8.209, 0.99, 21.667], [7.05, 1.076, 18.141], [8.166, 2.738, 23.625], [3.161, 4.455, 19.589], [4.207, 7.984, 23.246], [9.457, 7.988, 23.251], [8.465, 4.46, 19.465], [6.794, 6.235, 22.149], [9.46, 4.487, 23.252], [2.913, 6.24, 23.616], [4.212, 0.985, 23.249], [1.989, 8.116, 18.064], [0.698, 2.796, 17.925], [6.795, 9.736, 22.148], [0.428, 7.99, 21.861], [4.321, 2.687, 19.999], [7.058, 6.296, 19.719], [6.846, 6.145, 16.419], [1.785, 4.625, 18.03], [9.461, 0.99, 23.252], [3.339, 7.952, 19.559], [0.43, 0.994, 21.862], [2.958, 4.485, 21.664], [1.543, 6.239, 22.145], [2.304, 3.055, 16.218], [6.459, 0.717, 14.18], [0.428, 4.489, 21.859], [7.775, 8.64, 14.98], [7.08, 2.773, 20.09], [2.337, 7.911, 12.49], [7.73, 8.77, 17.772], [9.627, 1.187, 15.64], [4.507, 1.025, 18.029], [8.846, 8.86, 16.419], [2.593, 5.114, 16.208], [3.428, 7.06, 12.696], [1.858, 9.749, 20.022], [9.329, 4.543, 13.454], [5.277, 8.515, 13.887], [6.314, 9.582, 14.775], [3.344, 9.811, 11.427], [3.827, 6.174, 16.658], [1.621, 0.893, 18.065], [8.804, 0.164, 16.04], [7.04, 4.192, 18.041], [0.776, 9.671, 18.324], [8.497, 4.797, 12.395], [10.725, 9.494, 16.756], [1.778, 2.756, 19.881], [9.564, 6.116, 19.708], [4.486, 4.182, 17.967]]}, "run_times": ["melt and quench of 2 cells with the learned potential PET-MAD, 64 runs (168 atoms): 3,073 to 8,856 s each on 4 vCPUs (AMD EPYC, Intel Xeon).", "r²SCAN relaxation, 128 runs (168 atoms): 133 to 904 s each on 16 vCPUs (AMD EPYC, Intel Xeon).", "HSE06 single point, 4 runs (168 atoms): 426 to 1,150 s each on 16 vCPUs (AMD EPYC, Intel Xeon)."]}